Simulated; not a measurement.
{"formula": "Cd4ZnSe5", "space_group": "R3m", "property": "band gap", "method": {"name": "HSE06, without phonons or spin–orbit coupling, but for the values that name the coupling", "program": "dft", "known_error": "In our tests on 150 semiconductors to which it gave 1 to 4 eV, HSE06 missed the measured gap by 0.3 eV on average, and was up to about 1 eV too narrow in ionic ones."}, "notes": ["The change that spin–orbit coupling makes to the gap is from HSE06 made self-consistent with it.", "In our tests on 16 gaps under 4 eV, HSE06 with the coupling was 0.2 eV narrower than measured on average, and it can be 1 eV narrower in an ionic crystal."], "values": {"band_gap_eV": 1.57, "gap_type": "direct", "valence_top_at": "Γ", "conduction_bottom_at": "Γ", "least_direct_gap_eV": 1.57, "band_gap_with_spin_orbit_eV": 1.43, "least_direct_gap_with_spin_orbit_eV": 1.43}, "structure": {"cell": {"a": 4.24, "c": 52.34}, "sites": [["Cd", "3a", 0, 0, 0], ["Cd", "3a", 0, 0, 0.1965], ["Cd", "3a", 0, 0, 0.4018], ["Cd", "3a", 0, 0, 0.5983], ["Zn", "3a", 0, 0, 0.7986], ["Se", "3a", 0, 0, 0.0503], ["Se", "3a", 0, 0, 0.2468], ["Se", "3a", 0, 0, 0.4523], ["Se", "3a", 0, 0, 0.6485], ["Se", "3a", 0, 0, 0.8452]], "relaxed_in": "r²SCAN+rVV10", "starting_structure": "a calculated one from the Alexandria database"}, "ground_state": {"method": "r²SCAN+rVV10", "program": "dft", "energy_above_hull_meV_per_atom": 18, "band_gap_eV": 1.05, "magnetic_order": "none"}, "run_times": {"this_property": ["HSE06 single point (10 atoms, 64 k-points): 36 s on 16 vCPUs (AMD EPYC).", "r²SCAN+SOC single point with band energies (10 atoms, 25 k-points, with a search for the band edges): 5.3 min on 16 vCPUs (Intel Xeon).", "HSE06+SOC single point (10 atoms, 64 k-points): 5.2 min on 32 vCPUs (AMD EPYC).", "r²SCAN single point, 2 runs (10 atoms): 5 s (49 k-points) and 12 s (169 k-points) on 4 vCPUs (AMD EPYC).", "r²SCAN single point with band energies, 2 runs (10 atoms, 49 k-points): 7 s (bands at 3 k-points) and 17 s (bands at 28 k-points) on 4 vCPUs (AMD EPYC).", "Together these used 4.4 vCPU-hours."]}}